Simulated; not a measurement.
{"formula": "Rh3IrZn4", "space_group": "P4/mmm", "property": "Bader charges", "method": {"name": "r²SCAN, with Bader's analysis of the density", "program": "our DFT code", "known_error": "In our tests on over 100 crystals, our DFT code's and VASP's mean charges of an element differed by 0.01 e in the median, and by about 0.3 e at most, in perchlorates, where our DFT code's match a calculation with all the electrons."}, "notes": ["Sites are numbered by element in the order of the structure's list, and are given only where an element's atoms differ by 0.05 e or more.", "A Bader charge is not an oxidation state: in a salt it's usually smaller, and in an alloy it also counts how the atoms share the space.", "Our own script averages the atoms' charges, and gives any maximum of the density on a bond between two like atoms of a non-metal or metalloid to those atoms.", "Electrons between the atoms, as in an electride, count as an atom's unless the density has a maximum there.", "The values leave out spin–orbit coupling."], "structure": {"cell": {"a": 2.988, "c": 11.969}, "sites": [["Rh", "1a", 0, 0, 0], ["Rh", "2g", 0, 0, 0.2493], ["Ir", "1b", 0, 0, 0.5], ["Zn", "2h", 0.5, 0.5, 0.1245], ["Zn", "2h", 0.5, 0.5, 0.3734]], "relaxed_in": "r²SCAN", "starting_structure": "a calculated one from the Alexandria database"}, "values": {"mean_charges_e": {"Rh": -0.45, "Ir": -0.65, "Zn": 0.5}, "charges_of_unlike_sites_e": {"Zn1": 0.47, "Zn2": 0.54}, "mean_basin_volumes_Å3": {"Rh": 16.1, "Ir": 17.8, "Zn": 10.2}}, "ground_state": {"method": "r²SCAN", "program": "our DFT code", "energy_above_hull_meV_per_atom": 24, "magnetic_order": "none"}, "run_times": {"this_property": ["Our DFT code, r²SCAN single point with Bader charges (8 atoms, 864 k-points): 25 s on 4 vCPUs (AMD EPYC)."]}}